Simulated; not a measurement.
{"property": "core-level binding energies and their shifts (XPS)", "surface": "fluorinated monoclinic HfO₂(-111), with 18.3 F per nm²", "species": "Si2H6 (disilane), adsorbed whole. 1 of its H is bonded to 1 Hf of the surface.", "structure_from": "r²SCAN+rVV10 in our DFT code relaxed it, after a search with a learned potential. It's the lowest structure found in which the adsorbate stays whole, and its reactions, which may lead lower, weren't searched for. In that functional it lies at -0.43 eV from the clean slab and the free adsorbate.", "series": ["Core levels after adsorption of Si2H6 on fluorinated crystalline oxides, changing the oxide", "Core levels after adsorption of Si2H6 on monoclinic HfO₂(-111), changing how the surface is ended"], "slab": "The slab was cut from the bulk crystal, with 3 trilayers, of which the lowest is held. Some of the top layer's O were each exchanged for two F, at places that were sought with the learned potential PET-MAD and ranked in r²SCAN+rVV10. That layer is an oxyfluoride, with about a quarter of the F below the surface. Its back has the same ending, which is held too. Here its cell has 48 F, 36 Hf, 48 O, 2 Si and 6 H in all, on 1.31 nm², which makes 0.76 of the added species per nm². The clean face is metastable, as a rearranged form of a slab of 132 atoms lies about 2.0 eV lower in r²SCAN+rVV10.", "definition": "A binding energy is the energy that takes one electron out of that atom's core shell, with the other electrons relaxed and the nuclei held, as in the main line of an X-ray photoelectron spectrum (XPS). It counts from the clean face's vacuum level, with the substrate's own lines held where they are on the clean face, as spectra are aligned in practice. A measured spectrum counts from the sample's Fermi level, and so lies several eV lower, so it's the distances between the lines here, the substrate's included, that compare with one. A shift is this line less the other, so that a positive one is a higher binding energy. Its initial-state part is the change in the depth of the shell's Kohn–Sham level without a hole, and its final-state part is the rest, which is negative where the hole is better screened. Satellites, multiplets and vibrations are left out.", "method": "Plane-wave PAW DFT in VASP 6.6.1, in r²SCAN, HSE06 and PBEsol, all on that one structure, with a cutoff of 450 eV, real-space projectors, Gaussian smearing of 0.05 eV, the Γ point, and the Coulomb kernel cut off across the vacuum. The PAW files are F, Hf_sv_GW, O, Si_GW and H. Each energy is the difference of two self-consistent total energies, with and without the hole (ΔSCF). The hole is spherical and has no spin, and the rest of the core is frozen. The runs have no spin. The electron leaves the slab. Our own classical correction turns the thin slab, with a hole in every cell, into a thick solid with one hole. It treats the hole as a charge in a layered dielectric (after Komsa and Pasquarello, Phys. Rev. Lett. 110, 095505, 2013), whose permittivity is the slab's own answer to a field in r²SCAN. With a hole the bands' fillings are held, with few or no empty bands, so VASP's warnings of too few bands and of their order are expected. The energy is minimised until a step gains under 3 meV, or for at most 16 steps (twice, if those still gain over 30), in PBEsol from the ground state's orbitals, and then in each other functional from the last one's. That aims at the state which grows out of the ground state, though where the hole pulls an empty level down, electrons can drift into it. Charges are Bader's, from critic2, and count the hole's own. They're only a rough guide to a shift, since a hole makes its atom's basin swell, and the border between two atoms of one element moves easily. So a species' gain of Bader electrons overstates what the hole draws from the slab, most of all where its atom is bonded to the surface. A bond here is a distance within about 0.4 Å of the sum of two covalent radii.", "scale": "The calculation gives only differences, so each functional is made to match one measured line of each element, which no shift depends on: Si 2p3/2 at 107.1 eV in SiH4 gas (our estimate from the 107.3 eV that Ozaki et al., 2016 give for Si 2p, which we take for the doublet's centre); Hf 4f7/2 at 14.2 eV from the Fermi level in hafnium (as given by the X-Ray Data Booklet), with HSE06 made to match r²SCAN on HfCl4 gas instead; O 1s at 539.9 eV in H2O gas (as given by Ozaki et al., 2016). ", "known_errors": "Our lab check was on OH, water and small molecules on oxides, half of them on TiO₂. r²SCAN missed 14 measured shifts between two lines of one element in one sample by 0.30 eV on average, or 11% of their mean size (HSE06 by 0.31 eV and PBEsol by 0.29 eV), and by 1.1 at most, and had the right sign in 14 of the 14 of 0.2 eV or more. It missed 4 distances between lines of unlike elements by 0.34 eV on average, or 0.16% (HSE06 by 0.26 eV and PBEsol by 0.53 eV), and by 0.5 at most. That met our own marks. It had no case like this one, with such a species on this sort of substrate, so these values' errors may be larger. A transition metal's own line in a compound is less sure: r²SCAN missed 6 measured shifts of Ti, Cr, Fe and Co between gases by 0.45 eV on average, or 18% (HSE06 by 0.30 eV). The scale of Hf is set in a metallic crystal, and carries over to other materials less well. On such scales r²SCAN's binding energies of gases were off from measurements by -0.1 to +0.1 eV for Sn, -1.2 to -0.3 eV for Ti, -1.1 to -0.3 eV for Cr, +0.3 to +0.4 eV for Fe and +0.2 to +0.9 eV for Co (at most 0.3%), and no other element was tested. A distance between such a line and another element's has that error too, and shifts between like compounds should be surer. On the molecules by which we chose the PAW files, r²SCAN's shifts differed on average from those of all-electron PySCF, whose whole core relaxes, by 0.18 eV for Si (7%; 6 molecules; 0.11 eV in the final-state part alone), 0.04 eV for Hf (2%; 3 molecules; 0.25 eV in the final-state part alone) and 0.03 eV for O (2%; 8 molecules; 0.05 eV in the final-state part alone). In tests on a few insulators and semiconductors, a line moved by 0.03 eV on average and 0.16 at most with the holes twice as far apart, at the same coverage (21 holes, in PBEsol); by 0.03 eV on average and 0.10 at most with a thicker slab (9 holes, in PBEsol); by 0.01 eV on average and 0.08 at most with a finer k-mesh (15 holes, in PBEsol); by 0.03 eV on average and 0.13 at most with a cutoff of 600 eV and exact projectors (9 holes, in r²SCAN). Between our thin slabs of one compound, the distance of the substrate's own lines from each other varies by up to about 0.4 eV (0.7 in SrTiO₃). No shift of a surface species from a free molecule was checked against measurements, and such a one also has the error of the face's vacuum level. The lines are for this coverage, and include the field of the species in the other cells. In three PBEsol tests outside metals, a quarter of the coverage moved a line by 0.14 to 0.37 eV, or 14 to 27% of the species' change to the vacuum level. A line also depends on its structure: bonds 0.02 Å shorter moved one molecule's Hf 4f by 0.22 eV.", "substrate": {"about": "Its own lines are of a hole on one atom near the clean slab's middle, which is only 5 Å under its outermost atoms, moved by their initial-state shifts to the mean of that element's atoms there.", "binding_energy_eV": {"Hf 4f7/2": {"r²SCAN": 23.8, "HSE06": 23.9, "PBEsol": 23.3}, "O 1s": {"r²SCAN": 537.84, "HSE06": 537.95, "PBEsol": 537.83}}, "standard_deviation_of_those_atoms'_levels_in_r²SCAN_eV": {"Hf": 0.08, "O": 0.21}, "electronic_permittivity_in_the_slab's_middle_in_r²SCAN": 4.4, "change_of_the_vacuum_level_from_the_clean_face's_in_r²SCAN_eV": -0.46}, "lines": [{"line": "Si 2p3/2", "atom": "Si1", "which_is": "Si in Si2H6, bonded to 3 H and Si", "atoms_like_it_with_itself": 1, "bond_lengths_ang": {"H": [1.48, 1.48, 1.48], "Si": [2.34]}, "height_over_the_clean_face's_outermost_heavy_atom_ang": 2.2, "binding_energy_eV": {"r²SCAN": 106.34, "HSE06": 106.39, "PBEsol": 106.33}, "shifts": [{"from": "free Si2H6's Si bonded to 3 H and Si", "eV": {"r²SCAN": -0.24, "HSE06": -0.21, "PBEsol": -0.29}, "initial-state_part_in_r²SCAN_eV": 0.71, "final-state_part_in_r²SCAN_eV": -0.95}], "in_r²SCAN": {"bader_charge_without_and_with_the_hole_e": [2.21, 0.82], "species'_gain_of_bader_electrons_with_the_hole": 0.07, "correction_for_the_hole's_images_already_included_eV": 2.95}}, {"line": "Si 2p3/2", "atom": "Si2", "which_is": "Si in Si2H6, bonded to 3 H and Si", "atoms_like_it_with_itself": 1, "bond_lengths_ang": {"H": [1.48, 1.48, 1.5], "Si": [2.34]}, "height_over_the_clean_face's_outermost_heavy_atom_ang": 1.5, "binding_energy_eV": {"r²SCAN": 106.63, "HSE06": 106.7, "PBEsol": 106.58}, "shifts": [{"from": "free Si2H6's Si bonded to 3 H and Si", "eV": {"r²SCAN": 0.05, "HSE06": 0.1, "PBEsol": -0.04}, "initial-state_part_in_r²SCAN_eV": 1.2, "final-state_part_in_r²SCAN_eV": -1.15}], "in_r²SCAN": {"bader_charge_without_and_with_the_hole_e": [1.67, 0.91], "species'_gain_of_bader_electrons_with_the_hole": 0.1, "correction_for_the_hole's_images_already_included_eV": 2.86}}, {"line": "Hf 4f7/2", "atom": "Hf3", "which_is": "surface Hf bonded to 3 O, 4 F and H", "atoms_like_it_with_itself": 1, "bond_lengths_ang": {"O": [1.96, 2.01, 2.25], "F": [2.03, 2.06, 2.14, 2.37], "H": [2.27]}, "height_over_the_clean_face's_outermost_heavy_atom_ang": -2.2, "doubt": "Its energy was slow to settle, probably as electrons drifted into a level that the hole pulls down. So every functional's value may include some or all of that transfer, and a measured line may be split, or lie higher. ", "binding_energy_eV": {"r²SCAN": 24.74, "HSE06": 24.87, "PBEsol": 24.18}, "shifts": [{"from": "the substrate's own line", "eV": {"r²SCAN": 0.94, "HSE06": 0.97, "PBEsol": 0.88}, "initial-state_part_in_r²SCAN_eV": 0.76, "final-state_part_in_r²SCAN_eV": 0.18}], "in_r²SCAN": {"bader_charge_without_and_with_the_hole_e": [2.69, 2.85], "correction_for_the_hole's_images_already_included_eV": 2.38}}], "agreement_of_the_functionals": {"shifts_whose_sign_they_agree_on": 2, "shifts_whose_sign_they_disagree_on": 0, "other_shifts_within_0.1_eV_of_zero_in_one_or_more": 1, "their_mean_span": "0.11 eV, or 26% of the shifts' mean size"}, "clean_face's_top_atoms'_binding_energies_in_r²SCAN_eV": ["Hf bonded to 5 F and 3 O, 1.8 Å deep: 24.59", "Hf bonded to 5 F and 4 O, 2.1 Å deep: 25.17", "Hf bonded to 3 O and 4 F, 2.2 Å deep: 24.73", "Hf bonded to 3 F and 4 O, 2.7 Å deep: 24.60"], "structure": {"about": "In Å, with z along the outward normal. The atoms with lines are numbered, and the rest of the species and the slab's nearest atoms follow.", "cell_ang": [[11.87, 0.0, 0.0], [-4.945, 11.033, 0.0], [0.0, 0.0, 25.0]], "atoms": ["Si1 0.00 0.00 0.00", "Si2 1.88 1.20 -0.69", "Hf3 2.59 0.89 -4.35", "H -0.11 -1.24 -0.81", "H 0.19 -0.36 1.43", "H -1.21 0.83 -0.15", "H 3.17 0.63 -0.22", "H 1.83 2.65 -0.40", "H 1.94 1.13 -2.19", "O 2.13 2.78 -4.10", "O 2.54 0.45 -6.31", "F 4.05 0.41 -3.01", "F 1.40 -0.66 -3.68", "F 4.55 1.36 -5.07", "O 0.49 1.21 -5.09", "F 3.65 -1.21 -4.67", "F -0.21 2.11 -2.74", "F 0.16 -2.69 -3.07", "F -2.96 1.44 -2.16", "F -1.52 -0.26 -3.29", "F 2.63 -2.24 -2.16", "F 3.27 5.07 -2.16", "Hf 5.67 -0.50 -4.23", "Hf -0.39 -0.66 -4.91", "Hf 0.87 1.40 -7.24", "Hf 0.05 3.19 -4.27", "F 4.71 3.38 -3.30", "F 0.83 4.65 -3.09"]}, "run_times": ["the ground state of a slab in VASP, in PBEsol and then r²SCAN and then HSE06, with its answer to a field (140 atoms): 3,416 s on 16 vCPUs (AMD EPYC).", "a core hole of a slab in VASP, in PBEsol and then r²SCAN and then HSE06, 3 runs (140 atoms): 2,985 to 3,908 s each on 16 vCPUs (AMD EPYC, Intel Xeon)."]}